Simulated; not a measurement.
{"formula": "OsBrCl3", "space_group": "P2_1/c", "property": "magnetic ground state among collinear orders", "method": {"name": "r²SCAN+rVV10", "program": "dft", "known_error": "On insulators without a U in our tests, it told rightly whether a magnet has a net moment or is an antiferromagnet in 124 of 135, missed measured ordered moments by 0.4 μB on average, and gave an order to 9 of 22 that really have none. Its competing phases and elements may have used any of our builds. Put on one zero, their energies agreed within 0.13 meV per atom in nine of ten, but about one magnetic run in fifty ended in another state."}, "notes": ["The moments are spins alone, and a site's is that within a sphere whose radius is about 0.4 of its atom's shortest bond. That holds only a third to three quarters of a 4d or 5d ion's spin.", "A label such as Cl3 counts that element's sites, in the structure's order.", "The values with spin–orbit coupling rest on a further run, with no atom moved and the spins started along c. All the others leave it out.", "Without a U, the gap in r²SCAN+rVV10 of a compound with moments on an open d shell can be several times too narrow.", "The magnetic orders were compared without spin–orbit coupling, which is strong on Os, and can change which is lowest."], "caution": "Some of these results are doubtful; see the notes after them.", "values": {"magnetic_order": "antiferromagnetic", "kind_of_order_is_decided_in_this_method": true, "net_moment_μB_per_formula_unit": 0.0, "site_moments_μB": {"Os": [0.98, -0.98], "Br": [0.17, -0.17], "Cl3": [0.18, -0.18]}, "with_spin_orbit": {"sizes_of_spin_moments_μB": {"Os": 0.92, "Br": 0.16, "Cl": {"from": 0.0, "to": 0.17}}}, "without_it_on_the_same_k_points": {"sizes_of_spin_moments_μB": {"Os": 0.98, "Br": 0.17, "Cl": {"from": 0.0, "to": 0.18}}}, "list_of_orders": [{"order": "the ground state's order (spins opposed in all of the Os–Os pairs at 3.56 Å, none at 4.31 Å, all at 6.91 Å and all at 6.98 Å)", "energy_meV_per_magnetic_atom": -16.7}, {"order": "spins opposed in all of the Os–Os pairs at 3.56 Å, none at 4.31 Å, none at 6.91 Å and none at 6.98 Å", "energy_meV_per_magnetic_atom": -11.1}, {"order": "spins opposed in all of the Os–Os pairs at 3.56 Å, half at 4.31 Å, half at 6.91 Å and all at 6.98 Å", "energy_meV_per_magnetic_atom": -10.3}, {"order": "spins opposed in none of the Os–Os pairs at 3.56 Å, none at 4.31 Å, all at 6.91 Å and all at 6.98 Å", "energy_meV_per_magnetic_atom": -9.2}, {"order": "parallel spins", "energy_meV_per_magnetic_atom": 0}]}, "structure": {"cell": {"a": 8.699, "b": 5.906, "c": 13.202, "beta": 132.26}, "sites": [["Os", "4e", 0.0033, 0.0623, 0.1331], ["Br", "4e", 0.3459, 0.217, 0.264], ["Cl", "4e", 0.1036, 0.7391, 0.5686], ["Cl", "4e", 0.1236, 0.6098, 0.8398], ["Cl", "4e", 0.3111, 0.1028, 0.9922]], "relaxed_in": "r²SCAN+rVV10", "starting_structure": "a calculated one from the Alexandria database"}, "ground_state": {"method": "r²SCAN+rVV10", "program": "dft", "energy_above_hull_meV_per_atom": 57}, "notes_on_the_results": {"notes": ["By their coarse meshes of k-points, the list's energies can be several meV off.", "Started from a learned potential's guess instead, DFT relaxes the crystal into another form, with space group P2_1/c and 23.88 Å³ per atom, which is 4 meV per atom lower. That form is antiferromagnetic, with moments of up to 0.98 μB within atomic spheres.", "Spins are opposed in all of the Os–Os pairs at 3.55 Å and in none at 4.30 Å. The spins form alternating (1 1 −2) layers, 1.6 to 2.7 Å apart.", "This is the lowest state found from 19 collinear starts. The list's distances and energies, per Os, are from rougher runs with fewer k-points, on the structure relaxed from parallel spins. With the two compared states relaxed and with the full k-points, this state lies 19.6 meV per Os below parallel spins. The list leaves out further states, from −8.6 up.", "By the formula's charges, its Os has four 5d electrons, and in an octahedron spin–orbit coupling usually leaves such an ion with no moment (J = 0). So the real crystal may well have no moments on Os, and no order of them. In our tests K₂OsBr₆ and Ba₂YIrO₆ kept their moments even with the coupling, though both are really non-magnetic (Warzanowski et al., doi:10.1103/PhysRevB.108.125120, 2023; and Hammerath et al., arXiv:1707.06027, 2017)."]}}